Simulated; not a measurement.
{"formula": "Ca2Au3In4", "space_group": "Pnma", "property": "optical response and colour of a metal", "method": {"name": "r²SCAN", "program": "dft", "known_error": "In our tests on 21 metals, its reflectance near 633 nm missed the measured one by 4 percentage points in the median, but by 19 to 28 in copper, TiN and AuAl₂, and in an earlier test by 38 in VN."}, "notes": ["The spectrum is that of independent particles, without local fields or spin–orbit coupling. The free electrons' damping isn't calculated, but taken as 0.1 eV. The transitions between bands are smeared by 0.1 eV, and their lifetimes, which would smooth peaks and dips, are left out.", "A reflectance is a flat surface's at normal incidence, and the colour is that of its mirror reflection in daylight. They and ε are means over polarisations. The film is free-standing and has that mean ε, and the sunlight is AM1.5G. The sphere is far smaller than the wavelength, and a value for a range is a mean over photon energy. The dip is the lowest clear local minimum from 390 to 750 nm, and its place is only rough.", "r²SCAN puts the filled d bands of Au too high, so any transitions from them begin too low, in a true metal by some tenths of an eV.", "The lowest plasmon is taken as the first energy at which ε₁ rises through zero with an ε₂ under 2, or under 5 if that zero is sharp. The strongest peak of energy loss can lie far higher. Over 8 eV ε₁ often grazes zero, so the plasmon can be many eV wide, and another zero could have counted. Its energy hasn't been tested against measurement."], "values": {"unscreened_plasma_energy_of_free_electrons_eV": 3.41, "least_unscreened_plasma_energy_over_polarisations_eV": 2.94, "polarisation_of_plasmon_and_onset": "along b", "lowest_plasmon_eV": 10.99, "interband_onset_eV": null, "reflectance_percent": {"450 nm": 63, "550 nm": 60, "633 nm": 60, "650 nm": 60}, "permittivity_at_633_nm": {"ε1": -5.4, "ε2": 22}, "dip_in_reflectance": {"wavelength_nm": 570, "reflectance_percent": 59}, "interband_ε2": {"0.5 eV": 82, "0.75 eV": 59, "1 eV": 44, "1.25 eV": 32, "1.5 eV": 26, "2 eV": 21, "3 eV": 11, "5 eV": 4.5}, "plasmonic_quality_−ε1/ε2_at_633_nm": 0.25, "colour_CIELAB": {"L*": 82, "a*": 0, "b*": -2, "C*": 2}, "sunlight_absorbed_by_an_opaque_piece_percent": 35, "daylight_through_a_10_nm_film_percent": 21, "width_of_hyperbolic_range_eV": 0.0, "absorption_of_a_small_sphere_in_water_um2_per_um3": {"400 to 700 nm": 15, "700 to 1350 nm": 4.8}, "mean_interband_ε2_from_800_to_2500_nm": 46}, "structure": {"cell": {"a": 14.773, "b": 4.475, "c": 12.754}, "sites": [["Ca", "4c", 0.018, 0.25, 0.2133], ["Ca", "4c", 0.2905, 0.25, 0.0845], ["Au", "4c", 0.1211, 0.25, 0.4168], ["Au", "4c", 0.1308, 0.25, 0.7471], ["Au", "4c", 0.3761, 0.25, 0.578], ["In", "4c", 0.0051, 0.25, 0.5872], ["In", "4c", 0.0719, 0.25, 0.9603], ["In", "4c", 0.3026, 0.25, 0.3686], ["In", "4c", 0.3208, 0.25, 0.7828]], "relaxed_in": "r²SCAN", "starting_structure": "a measured one from the Crystallography Open Database"}, "ground_state": {"method": "r²SCAN", "program": "dft", "energy_above_hull_meV_per_atom": 0, "magnetic_order": "none"}, "notes_on_the_results": {"notes": ["The free electrons' plasma energy is 3.41 eV (3.1 along a, 4.1 along b and 2.9 along c). The plasmon is given for light polarised along b, where the crystal conducts best. With the transitions between bands, the lowest plasmon lies at 10.99 eV, where that polarisation's ε₁ rises through zero and ε₂, with the free electrons' part, is 0.87.", "For light polarised along b, the ε₂ of the transitions between bands is already over 1 at 0.3 eV, the lowest energy that is looked at, so no onset is given. A clear window, in which it stays under 1 just above the plasmon, is looked for only where the plasmon lies under 5 eV.", "At 633 nm, depending on the polarisation, it reflects 64% along a, 58% along b and 58% along c, a contrast of 6 points.", "The absorption of a small sphere of it in water has no strong, clear peak between 0.5 and 5 eV, but rises to 108 μm² per μm³ by 5 eV. The sphere's plasmon needs ε₁ near −3.5 and a small ε₂."]}, "run_times": {"this_property": ["r²SCAN single point with independent-particle optics (36 atoms, 84 k-points, 42-point k-mesh for the optics, 536 bands, k·p interpolation between the k-points): 3.8 min on 16 vCPUs (AMD EPYC)."]}}